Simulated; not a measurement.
{"formula": "Th2Ge", "space_group": "I4/mcm", "property": "optical response and colour of a metal", "method": {"name": "r²SCAN", "program": "dft", "known_error": "In our tests on 21 metals, its reflectance near 633 nm missed the measured one by 4 percentage points in the median, but by 19 to 28 in copper, TiN and AuAl₂, and in an earlier test by 38 in VN."}, "notes": ["The spectrum is that of independent particles, without local fields or spin–orbit coupling. The free electrons' damping isn't calculated, but taken as 0.1 eV. The transitions between bands are smeared by 0.1 eV, and their lifetimes, which would smooth peaks and dips, are left out.", "A reflectance is a flat surface's at normal incidence, and the colour is that of its mirror reflection in daylight. They and ε are means over polarisations. The film is free-standing and has that mean ε, and the sunlight is AM1.5G. The sphere is far smaller than the wavelength, and a value for a range is a mean over photon energy.", "The lowest plasmon is taken as the first energy at which ε₁ rises through zero with an ε₂ under 2, or under 5 if that zero is sharp. The strongest peak of energy loss can lie far higher. Over 8 eV ε₁ often grazes zero, so the plasmon can be many eV wide, and another zero could have counted. Its energy hasn't been tested against measurement."], "structure": {"cell": {"a": 7.429, "c": 6.084}, "sites": [["Th", "8h", 0.1636, 0.6636, 0], ["Ge", "4a", 0, 0, 0.25]], "relaxed_in": "r²SCAN", "starting_structure": "a calculated one from the Materials Project"}, "values": {"unscreened_plasma_energy_of_free_electrons_eV": 3.91, "least_unscreened_plasma_energy_over_polarisations_eV": 3.5, "polarisation_of_plasmon_and_onset": "along c", "lowest_plasmon_eV": 14.15, "interband_onset_eV": null, "reflectance_percent": {"450 nm": 63, "550 nm": 63, "633 nm": 63, "650 nm": 64}, "permittivity_at_633_nm": {"ε1": -6.7, "ε2": 28}, "interband_ε2": {"0.5 eV": 60, "0.75 eV": 62, "1 eV": 48, "1.25 eV": 41, "1.5 eV": 37, "2 eV": 28, "3 eV": 13, "5 eV": 8.2}, "plasmonic_quality_−ε1/ε2_at_633_nm": 0.24, "colour_CIELAB": {"L*": 84, "a*": 0, "b*": 0, "C*": 0}, "sunlight_absorbed_by_an_opaque_piece_percent": 35, "daylight_through_a_10_nm_film_percent": 16, "width_of_hyperbolic_range_eV": 0.0, "absorption_of_a_small_sphere_in_water_um2_per_um3": {"400 to 700 nm": 12, "700 to 1350 nm": 3.6}, "mean_interband_ε2_from_800_to_2500_nm": 50}, "ground_state": {"method": "r²SCAN", "program": "dft", "energy_above_hull_meV_per_atom": 0, "magnetic_order": "none"}, "notes_on_the_results": {"notes": ["The free electrons' plasma energy is 3.91 eV (3.5 across c and 4.6 along c). The plasmon is given for light polarised along c, where the crystal conducts best. That polarisation's ε₁ first rises through zero at 0.65 eV, but with an ε₂ of 78 that is too damped to count as a plasmon. The lowest zero that is sharp, or has little loss, is the plasmon at 14.15 eV.", "Up to 8 eV, the mean ε₂ of the transitions between bands has a local peak of 7.1 at 6.9 eV. For light polarised along c, the ε₂ of the transitions between bands is already over 1 at 0.3 eV, the lowest energy that is looked at, so no onset is given. A clear window, in which it stays under 1 just above the plasmon, is looked for only where the plasmon lies under 5 eV.", "At 633 nm, depending on the polarisation, it reflects 61% across c and 68% along c, a contrast of 8 points by the unrounded values.", "The absorption of a small sphere of it in water has no strong, clear peak between 0.5 and 5 eV, but rises to 62 μm² per μm³ by 5 eV. The sphere's plasmon needs ε₁ near −3.5 and a small ε₂.", "From 0.80 eV to 1.51 eV, ε₁ is negative for one polarisation and positive for another, and that is the widest of several such stretches. But to count as hyperbolic it has to be larger in size than ε₂ in both, and no such range is 0.05 eV wide. Within that stretch it comes nearest at 1.07 eV, where ε is 5.7 + 43i across c and −17 + 52i along c."]}, "run_times": {"this_property": ["r²SCAN single point with independent-particle optics (6 atoms, 7×7×7 k-mesh, 95 empty bands): 17 min on 4 vCPUs (AMD EPYC)."]}}